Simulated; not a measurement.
{"formula": "NiCo2Se4", "space_group": "C2/m", "property": "pair of antisites", "of": {"defect": "Co and Ni on each other's sites", "charge": 0}, "method": {"name": "r²SCAN supercell, relaxed in a fixed cell", "program": "dft", "known_error": "It wasn't checked against measurement; in our tests larger cells changed it by up to 0.52 eV, and may change it by more where the two atoms aren't neighbours or leave their sites."}, "notes": ["Two nearby atoms of unlike elements, from among Co and Ni, were exchanged in an antiferromagnetic supercell of 56 atoms that repeats every 9.4 Å, and all atoms were relaxed in the fixed cell.", "The remaining notes are on the crystal's structure and ground state.", "A real form can lie above another if it is made at high pressure or temperature. DFT can also misrank two forms, as r²SCAN puts rutile above anatase, and hcp Co above bcc.", "Without a U, r²SCAN can turn an insulating sulfide or selenide with moments into a metal, as r²SCAN did GaV₄S₈ in our tests, though most such metals had no gap in HSE06 either.", "r²SCAN can give a metal moments that are too large, or that the real one lacks, and can choose the wrong order."], "structure": {"cell": {"a": 12.304, "b": 3.555, "c": 6.125, "beta": 119.36}, "sites": [["Ni", "2a", 0, 0, 0], ["Co", "4i", 0.2584, 0, 0.2725], ["Se", "4i", 0.1307, 0, 0.4616], ["Se", "4i", 0.364, 0, 0.0274]], "relaxed_in": "r²SCAN", "starting_structure": "a calculated one from the Materials Project"}, "values": {"energy_to_exchange_two_nearby_atoms_eV": 0.13}, "ground_state": {"method": "r²SCAN", "program": "dft", "energy_above_hull_meV_per_atom": 53, "magnetic_order": "antiferromagnetic"}, "notes_on_the_results": {"notes": ["The pair is Co–Ni (2.77 Å), whose exchange takes 0.13 eV.", "The mean distance to the atoms that were nearest to each site goes from 2.40 to 2.44 Å with Ni on Co's site (6 Se) and from 2.49 to 2.51 Å with Co on Ni's site (6 Se).", "The exchanged atoms' moments: Ni −0.6 μB, against −0.9 on its own site; Co +2.1 μB, against +0.2 on its own site. Each is counted in a sphere whose size follows the atom's shortest bond, so part of a change can come from that. It has a net moment of 2.95 μB.", "A learned potential (PET-OMat) gave DFT its first guess, and found no other low minimum by pushing the atoms around this pair, leaving aside any in which it goes back.", "The remaining notes are on the crystal's structure and ground state.", "The crystal lies 53 meV per atom above another structure of this formula, one built by analogy with a form of NiCo₂S₄, in space group Fd-3m."]}, "run_times": {"this_property": ["The learned potential PET-OMat, relaxations of a supercell with an antisite pair (56 atoms, 1 defect position): 42 s on 16 vCPUs (AMD EPYC).", "r²SCAN relaxation in a fixed cell, 2 runs (56 atoms, 24 k-points, spin-polarised): 2.2 min (4 steps) and 5.4 min (6 steps) on 16 vCPUs (Intel Xeon).", "r²SCAN single point, 5 runs (spin-polarised): from 17 s (14 atoms, 96 k-points) to 7.1 min (56 atoms, 144 k-points) on 16 vCPUs (Intel Xeon), summing to 17 min.", "Together these used 6.7 vCPU-hours.", "Its runs, timed or not, include those on the perfect crystal."]}}